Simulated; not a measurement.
{"formula": "FrAcPo2", "space_group": "R-3m", "property": "effective masses", "method": {"name": "r²SCAN+rVV10 without spin–orbit coupling or phonons, as the bare bands' conductivity masses, averaged over each edge's carriers at 300 K", "program": "The DFT code and BoltzTraP2 26.3.1", "known_error": "Without spin–orbit coupling, masses in compounds of Tl, Pb, Bi, Po or At can be far off, and in our tests on two lead chalcogenides were about four times the measured ones or more."}, "notes": ["A carrier's mass is the harmonic mean over directions.", "The distance to the next band is the least at one k-point, among the states within 0.1 eV of the edge.", "Spin–orbit coupling on its heavy atoms can change the masses markedly.", "Spin–orbit coupling splits a degenerate valence top, and can make the holes' density-of-states mass lighter.", "Coordinates of k are in the reciprocal axes of the conventional cell.", "The remaining notes are on the crystal's structure and ground state.", "Nearly all the compounds of Fr and Po from which the hull is built are copies of like elements' compounds, so a missing competing phase is likelier than usual.", "Without spin–orbit coupling, the gap in r²SCAN+rVV10 of a compound of Pb, Bi or Po can be far wider than the real one, as it is in PbTe and Bi₂Te₃.", "With spin–orbit coupling a gap in r²SCAN+rVV10 is usually too narrow, so it needn't be nearer the real one than the gap without."], "values": {"electron_mass_mₑ": 0.47, "electron_masses_by_direction_mₑ": {"in the ab plane": 0.43, "along c": 0.58}, "electron_density_of_states_mass_mₑ": 1.2, "effective_density_of_conduction_states_at_300_K_per_cm3": 3.3e+19, "conduction_bottom_at": "zone-boundary point k = (0, 0.5, 1)", "distance_to_the_next_conduction_band_eV": 1.72, "hole_mass_mₑ": 0.78, "hole_masses_by_direction_mₑ": {"in the ab plane": 0.58, "along c": 2.5}, "hole_density_of_states_mass_mₑ": 1.5, "effective_density_of_valence_states_at_300_K_per_cm3": 4.4e+19, "valence_top_at": "Γ", "distance_to_the_next_valence_band_eV": 0.0}, "structure": {"cell": {"a": 4.959, "c": 27.724}, "sites": [["Fr", "3a", 0, 0, 0], ["Ac", "3b", 0, 0, 0.5], ["Po", "6c", 0, 0, 0.2345]], "relaxed_in": "r²SCAN+rVV10", "starting_structure": "a guess, made by putting other elements into another crystal's structure, with its cell estimated from like compounds, by learned potentials and a fit to DFT's volumes"}, "ground_state": {"method": "r²SCAN+rVV10", "program": "dft", "energy_above_hull_meV_per_atom": 0, "magnetic_order": "none"}, "notes_on_the_results": {"notes": ["Two bands meet at the valence top, to within 5 meV."]}, "run_times": {"this_property": ["r²SCAN+rVV10 single point with band energies (4 atoms, 49 k-points, bands at 42 k-points): 11 s on 4 vCPUs (AMD EPYC).", "r²SCAN+rVV10 single point with band energies, 5 runs (4 atoms, 49 k-points): from 14 s (bands at 223 k-points) to 24 s (bands at 320 k-points) on 16 vCPUs (Intel Xeon), summing to 90 s.", "BoltzTraP2, band interpolation and Boltzmann transport (4 atoms, 4 bands, 731 irreducible k-points): 26 s on 4 vCPUs (AMD EPYC).", "Together these used 26 vCPU-minutes."]}}